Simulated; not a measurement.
{"formula": "PbBi2Te4", "space_group": "R-3m", "property": "Bader charges", "method": {"name": "r²SCAN+rVV10, with Bader's analysis of the density", "program": "our DFT code", "known_error": "In our tests on over 100 crystals, our DFT code's and VASP's mean charges of an element differed by 0.01 e in the median, and by about 0.3 e at most, in perchlorates, where our DFT code's match a calculation with all the electrons."}, "notes": ["Sites are numbered by element in the order of the structure's list, and are given only where an element's atoms differ by 0.05 e or more.", "A Bader charge is not an oxidation state: in a salt it's usually smaller, and in an alloy it also counts how the atoms share the space.", "Our own script averages the atoms' charges, and gives any maximum of the density on a bond between two like atoms of a non-metal or metalloid to those atoms.", "The values leave out spin–orbit coupling.", "The remaining notes are on the crystal's structure and ground state.", "The ground state's two gaps alone don't show whether spin–orbit coupling has inverted the bands.", "Without spin–orbit coupling, the gap in r²SCAN+rVV10 of a compound of Pb, Bi or Po can be far wider than the real one, as it is in PbTe and Bi₂Te₃.", "With spin–orbit coupling a gap in r²SCAN+rVV10 is usually too narrow, unless the bands are inverted, so it needn't be nearer the real one than the gap without."], "caution": "The crystal's structure or ground state is in some doubt; see the notes after the results.", "structure": {"cell": {"a": 4.445, "c": 42.489}, "sites": [["Pb", "3a", 0, 0, 0], ["Bi", "6c", 0, 0, 0.4267], ["Te", "6c", 0, 0, 0.1329], ["Te", "6c", 0, 0, 0.2876]], "relaxed_in": "r²SCAN+rVV10", "starting_structure": "a calculated one from the Materials Project"}, "values": {"mean_charges_e": {"Pb": 0.73, "Bi": 0.77, "Te": -0.57}, "charges_of_unlike_sites_e": {"Te1": -0.44, "Te2": -0.71}, "mean_basin_volumes_Å3": {"Pb": 27.3, "Bi": 27.5, "Te": 40.0}}, "ground_state": {"method": "r²SCAN+rVV10", "program": "our DFT code", "energy_above_hull_meV_per_atom": 0, "magnetic_order": "none"}, "notes_on_the_results": {"notes": ["The remaining notes are on the crystal's structure and ground state.", "Learned potentials relaxed some other structures of this formula and put them higher, and DFT didn't calculate them, so one may still be lower."]}, "run_times": {"this_property": ["Our DFT code, r²SCAN+rVV10 single point with Bader charges (7 atoms, 169 k-points): 21 s on 4 vCPUs (AMD EPYC)."]}}